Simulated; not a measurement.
{"formula": "W2TeSe3", "space_group": "P3m1", "property": "relaxed structure and formation energy", "method": {"name": "r²SCAN+rVV10", "program": "our DFT code", "known_error": "On layered crystals in our tests, it missed measured formation enthalpies by 0.08 eV per atom and volumes by 1.9% on average. Its competing phases and elements may have used any of our builds. Put on one zero, their energies agreed within 0.13 meV per atom in nine of ten, but about one magnetic run in fifty ended in another state."}, "notes": ["A learned potential took the relaxation's first steps, and DFT finished it. No distortion of lower symmetry was looked for, except any that an order of spins or orbitals brings, so the crystal may be unstable against one.", "The values with spin–orbit coupling rest on a further run, with no atom moved. All the others leave it out. In our tests on six compounds, our DFT code and VASP differed by 0.01 eV per atom on average in the coupling's effect on the formation energy.", "The hull is built from a list of measured and predicted phases of these elements, in the same method. Most of those were relaxed by a learned potential and then loosely by DFT, which in a few left the potential's cell as it was.", "In our tests the cohesive energies of 22 transition metals missed by 0.4 eV per atom on average, and a compound carries its elements' errors in proportion.", "A label such as W1 counts that element's sites, in the structure's order.", "The formation energy is relative to bcc W, trigonal Te and trigonal Se.", "Without spin–orbit coupling, a narrow gap in r²SCAN+rVV10 of a compound of Sb, Te, Hg or Tl can be too wide as well as too narrow."], "caution": "Some of these results are doubtful; see the notes after them.", "structure": {"cell": {"a": 3.356, "c": 13.418}, "sites": [["W", "1a", 0, 0, 0], ["W", "1b", "1/3", "2/3", 0.4844], ["Te", "1a", 0, 0, 0.6248], ["Se", "1a", 0, 0, 0.3627], ["Se", "1b", "1/3", "2/3", 0.1227], ["Se", "1b", "1/3", "2/3", 0.8774]], "relaxed_in": "r²SCAN+rVV10", "before_relaxation": {"source": "a calculated one from the Alexandria database", "space_group": "P3m1", "cell": {"a": 3.379, "c": 14.414}, "sites": [["W", "1a", 0, 0, 0], ["W", "1b", "1/3", "2/3", 0.4904], ["Te", "1a", 0, 0, 0.6223], ["Se", "1a", 0, 0, 0.3759], ["Se", "1b", "1/3", "2/3", 0.1153], ["Se", "1b", "1/3", "2/3", 0.8848]]}}, "values": {"formation_energy_eV_per_atom": -0.457, "energy_above_hull_meV_per_atom": 32, "cohesive_energy_eV_per_atom": 5.02, "band_gap_eV": 0.96, "gap_is_direct": false, "least_direct_gap_eV": 1.17, "density_g_per_cm3": 9.29, "volume_Å3_per_atom": 21.81, "magnetic_order": "none", "formation_energy_with_spin_orbit_eV_per_atom": -0.431, "band_gap_with_spin_orbit_eV": 0.86, "least_direct_gap_with_spin_orbit_eV": 0.92, "dimensions_of_bonding": 2, "is_polar": true, "nearest_neighbours_Å": {"W–Se": 2.53, "W–Te": 2.7}, "neighbours": {"W1": "6 Se at 2.54 Å and 6 W at 3.36 Å [WSe₆ trigonal prism]", "W2": "3 Se at 2.53 Å, 3 Te at 2.70 Å and 6 W at 3.36 Å [WSe₃Te₃ trigonal prism]", "Te": "3 W at 2.70 Å", "Se1": "3 W at 2.53 Å", "Se2": "3 W at 2.54 Å", "Se3": "3 W at 2.54 Å"}, "lowest_mixture_of_other_formulas": [{"formula": "WSe2", "space_group": "P6_3/mmc", "share_of_atoms": 0.75, "formation_energy_eV_per_atom": -0.614, "structure_is_from": "the Materials Project"}, {"formula": "WTe2", "space_group": "Pmn2_1", "share_of_atoms": 0.25, "formation_energy_eV_per_atom": -0.115, "structure_is_from": "the Materials Project"}], "energy_above_that_mixture_meV_per_atom": 32}, "notes_on_the_results": {"notes": ["Through its 6 Se, W1 shares edges with 6 W. Through its 3 Te and 3 Se, W2 shares edges with 6 W.", "The strongest bonds, judged by their lengths, form layers, and the shortest contact between those is Se–Se at 3.76 Å.", "Learned potentials relaxed some other structures of this formula and put them higher, and DFT didn't calculate them, so one may still be lower.", "No moments survive from a start with parallel spins.", "The band gap is indirect, from Γ to K. The least direct gap lies at K."]}, "run_times": {"relaxation_and_ground_state": ["The learned potential PET-MAD, first guess at the structure, which DFT may not use (6 atoms): 10 s on 4 vCPUs (AMD EPYC).", "Our DFT code, r²SCAN+rVV10 single point, 2 runs (6 atoms): 7 s (144 k-points) and 14 s (98 k-points, spin-polarised) on 4 vCPUs (AMD EPYC).", "Our DFT code, r²SCAN+rVV10 relaxation, 2 runs (6 atoms, 98 k-points): 10 s (2 steps) and 13 s (7 steps) on 4 vCPUs (AMD EPYC).", "Our DFT code, r²SCAN+rVV10 relaxation (6 atoms, 363 k-points, 4 steps): 10 s on 16 vCPUs (AMD EPYC).", "Our DFT code, r²SCAN+rVV10 single point with band energies, 2 runs (6 atoms, 225 k-points): 10 s (bands at 6 k-points) and 18 s (bands at 116 k-points) on 4 vCPUs (AMD EPYC).", "Our DFT code, r²SCAN+rVV10+SOC single point with band energies (6 atoms, 144 k-points, bands at 9 k-points): 13 s on 16 vCPUs (AMD EPYC).", "Together these used 12 vCPU-minutes."]}}